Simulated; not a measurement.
{"formula": "Sc3Ni2Si3", "space_group": "Cmcm", "property": "optical response and colour of a metal", "method": {"name": "r²SCAN", "program": "dft", "known_error": "In our tests on 21 metals, its reflectance near 633 nm missed the measured one by 4 percentage points in the median, but by 19 to 28 in copper, TiN and AuAl₂, and in an earlier test by 38 in VN."}, "notes": ["The spectrum is that of independent particles, without local fields or spin–orbit coupling. The free electrons' damping isn't calculated, but taken as 0.1 eV. The transitions between bands are smeared by 0.1 eV, and their lifetimes, which would smooth peaks and dips, are left out.", "A reflectance is a flat surface's at normal incidence, and the colour is that of its mirror reflection in daylight. They and ε are means over polarisations. The film is free-standing and has that mean ε, and the sunlight is AM1.5G. The sphere is far smaller than the wavelength, and a value for a range is a mean over photon energy.", "The lowest plasmon is taken as the first energy at which ε₁ rises through zero with an ε₂ under 2, or under 5 if that zero is sharp. The strongest peak of energy loss can lie far higher. Over 8 eV ε₁ often grazes zero, so the plasmon can be many eV wide, and another zero could have counted. Its energy hasn't been tested against measurement."], "values": {"unscreened_plasma_energy_of_free_electrons_eV": 2.62, "least_unscreened_plasma_energy_over_polarisations_eV": 2.01, "polarisation_of_plasmon_and_onset": "along a", "lowest_plasmon_eV": 16.95, "interband_onset_eV": null, "reflectance_percent": {"450 nm": 42, "550 nm": 47, "633 nm": 48, "650 nm": 48}, "permittivity_at_633_nm": {"ε1": 3.6, "ε2": 17}, "interband_ε2": {"0.5 eV": 61, "0.75 eV": 38, "1 eV": 28, "1.25 eV": 22, "1.5 eV": 22, "2 eV": 17, "3 eV": 13, "5 eV": 8.9}, "colour_CIELAB": {"L*": 74, "a*": 0, "b*": 5, "C*": 5}, "sunlight_absorbed_by_an_opaque_piece_percent": 49, "daylight_through_a_10_nm_film_percent": 28, "width_of_hyperbolic_range_eV": 0.0, "absorption_of_a_small_sphere_in_water_um2_per_um3": {"400 to 700 nm": 15, "700 to 1350 nm": 5.9}, "mean_interband_ε2_from_800_to_2500_nm": 33}, "structure": {"cell": {"a": 3.967, "b": 9.63, "c": 13.076}, "sites": [["Sc", "4c", 0, 0.1379, 0.25], ["Sc", "8f", 0, 0.4159, 0.111], ["Ni", "8f", 0, 0.2926, 0.5963], ["Si", "4c", 0, 0.8387, 0.25], ["Si", "8f", 0, 0.1175, 0.0389]], "relaxed_in": "r²SCAN", "starting_structure": "a measured one from the Crystallography Open Database"}, "ground_state": {"method": "r²SCAN", "program": "dft", "energy_above_hull_meV_per_atom": 0, "magnetic_order": "none"}, "notes_on_the_results": {"notes": ["The free electrons' plasma energy is 2.62 eV (3.0 along a, 2.8 along b and 2.0 along c). The plasmon is given for light polarised along a, where the crystal conducts best. That polarisation's ε₁ first rises through zero at 0.37 eV, but with an ε₂ of 52 that is too damped to count as a plasmon. The lowest zero that is sharp, or has little loss, is the plasmon at 16.95 eV.", "Up to 8 eV, the mean ε₂ of the transitions between bands has a local peak of 62 at 0.5 eV. For light polarised along a, the ε₂ of the transitions between bands is already over 1 at 0.3 eV, the lowest energy that is looked at, so no onset is given. A clear window, in which it stays under 1 just above the plasmon, is looked for only where the plasmon lies under 5 eV.", "At 633 nm, depending on the polarisation, it reflects 48% along a, 47% along b and 50% along c, a contrast of 3 points.", "The absorption of a small sphere of it in water has no strong, clear peak between 0.5 and 5 eV, but rises to 50 μm² per μm³ by 5 eV. The sphere's plasmon needs ε₁ near −3.5 and a small ε₂.", "From 4.07 eV to 4.81 eV, ε₁ is negative for one polarisation and positive for another, and that is the widest of several such stretches. But to count as hyperbolic it has to be larger in size than ε₂ in both, and no such range is 0.05 eV wide. Within that stretch it comes nearest at 4.40 eV, where ε is 1.4 + 9.2i along a, 0.65 + 9.6i along b and −0.70 + 9.8i along c."]}, "run_times": {"this_property": ["r²SCAN single point with independent-particle optics (16 atoms, 288 k-points, 126 empty bands): 28 min on 16 vCPUs (AMD EPYC)."]}}